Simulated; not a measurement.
{"formula": "Hg2GeSiP4", "space_group": "I-4", "property": "vacancy", "of": {"defect": "Ge vacancy", "ends_as": "P on Ge's site beside a vacancy of P", "charge": 0}, "method": {"name": "r²SCAN supercell, relaxed in a fixed cell", "program": "dft", "known_error": "In 25 pure metals the vacancy's energy was 0.3 eV from the measured one on average and up to 1.1 eV off, and five vacancies other than O's in compounds with a gap were 0.2 to 1.1 eV too low; no alloy or metallic compound was checked, and of magnetic compounds only two oxides, whose O vacancies were 0.3 and 0.9 eV too high."}, "notes": ["It is in a supercell of 64 atoms that repeats every 11.4 Å.", "In the compound the chemical potential of Ge is at most its element's, and wherever it is lower, the vacancy costs less by as much.", "Only the neutral defect was calculated, though in a crystal with a gap a charged one may cost less.", "The values leave out spin–orbit coupling."], "caution": "Some of these results are doubtful; see the notes after them.", "structure": {"cell": {"a": 5.691, "c": 10.748}, "sites": [["Hg", "2a", 0, 0, 0], ["Hg", "2c", 0, 0.5, 0.25], ["Ge", "2b", 0, 0, 0.5], ["Si", "2d", 0, 0.5, 0.75], ["P", "8g", 0.2124, 0.2562, 0.628]], "relaxed_in": "r²SCAN", "starting_structure": "a calculated one from the Open Quantum Materials Database"}, "values": {"formation_energy_with_its_atom_put_in_its_element_eV": 2.1, "element_as": "Ge (space group Fd-3m)", "change_of_net_moment_muB": 0.0}, "ground_state": {"method": "r²SCAN", "program": "dft", "energy_above_hull_meV_per_atom": 4, "magnetic_order": "none"}, "notes_on_the_results": {"notes": ["With no atom moved, it would take 4.44 eV in a run without spin, and perhaps far less with spin.", "Relaxing moves the nearest atoms: 4 P by 0.04 to 2.21 Å inwards. One P atom moves into the empty site and leaves its own, so the defect is an antisite beside a vacancy of P. The distances that shorten by 0.4 Å or more, to under 3.6 Å, are 3 P–P from 3.82 to 2.25 Å.", "The crystal's gap in r²SCAN is 0.99 eV, and the vacancy leaves no level deep in it, and no free electrons or holes. Its filled levels lie up to about 0.1 eV above the valence band.", "A learned potential (PET-OMat) gave DFT its first guess. It also pushed the atoms around this vacancy to look for other minima, and the lowest that it reached in that way led DFT to a higher form. Five further starting structures for DFT had a new bond or two between the vacancy's anions, or one anion moved into the empty site. One of the first kind gave the lowest form. Also relaxed: the same site from its first guess, 0.93 eV higher (its largest move is P's 0.76 Å and its shortest new contact is P–P at 2.28 Å); the same site from a pushed guess, 1.38 eV higher (its largest move is P's 0.76 Å and its shortest new contact is P–P at 2.29 Å).", "The remaining notes are on the crystal's structure and ground state.", "Without spin–orbit coupling, a narrow gap in r²SCAN of a compound of Sb, Te, Hg or Tl can be too wide as well as too narrow."]}, "run_times": {"this_property": ["The learned potential PET-OMat, relaxations of a supercell with a vacancy (63 atoms, 1 defect position): 24 s on 16 vCPUs (AMD EPYC).", "r²SCAN relaxation in a fixed cell, 9 runs (2×2×2 k-mesh): from 39 s (63 atoms, 7 steps) to 1.7 min (63 atoms, 16 steps) on 16 vCPUs (Intel Xeon), summing to 9.8 min.", "r²SCAN single point, 18 runs (63 atoms): from 19 s (2×2×2 k-mesh) to 2.2 min (32 k-points) on 16 vCPUs, summing to 19 min.", "r²SCAN single point (8 atoms, 4×4×4 k-mesh): 10 s on 4 vCPUs (Intel Xeon).", "Together these used 7.7 vCPU-hours.", "Its runs, timed or not, include those on the perfect crystal, but not any shared ones behind its element's energy."]}}